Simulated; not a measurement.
{"formula": "SrAgSi", "space_group": "P-6m2", "property": "relaxed structure and formation energy", "method": {"name": "r²SCAN", "program": "dft", "known_error": "On alloys and other crystals with few anions or none in our tests, it missed measured formation enthalpies by 0.05 eV per atom and volumes by 1.5% on average. Its competing phases and elements may have used any of our builds. Put on one zero, their energies agreed within 0.13 meV per atom in nine of ten, but about one magnetic run in fifty ended in another state."}, "notes": ["The hull is built from a list of measured and predicted phases of these elements, in the same method. Most of those were relaxed by a learned potential and then loosely by DFT, which in a few left the potential's cell as it was.", "In our tests the cohesive energies of 22 transition metals missed by 0.4 eV per atom on average, and a compound carries its elements' errors in proportion.", "The states at the Fermi level are averaged over about 0.1 eV.", "The formation energy is relative to fcc Sr (ferromagnetic in r²SCAN, unlike the real metal; the moments lower that metal by about 8 meV per Sr atom), fcc Ag and diamond Si."], "caution": "Some of these results are doubtful; see the notes after them.", "structure": {"cell": {"a": 4.376, "c": 4.541}, "sites": [["Sr", "1a", 0, 0, 0], ["Ag", "1d", "1/3", "2/3", 0.5], ["Si", "1f", "2/3", "1/3", 0.5]], "relaxed_in": "r²SCAN", "before_relaxation": {"source": "a calculated one from the Alexandria database", "space_group": "P-6m2", "cell": {"a": 4.529, "c": 4.204}, "sites": [["Sr", "1a", 0, 0, 0], ["Ag", "1d", "1/3", "2/3", 0.5], ["Si", "1f", "2/3", "1/3", 0.5]]}}, "values": {"formation_energy_eV_per_atom": -0.354, "energy_above_hull_meV_per_atom": 97, "cohesive_energy_eV_per_atom": 3.46, "band_gap_eV": 0.0, "states_at_fermi_level_per_eV_per_atom": 0.58, "unenhanced_sommerfeld_coefficient_mJ_per_K2_per_mol_of_atoms": 1.36, "density_g_per_cm3": 4.93, "volume_Å3_per_atom": 25.11, "magnetic_order": "none", "dimensions_of_bonding": 3, "is_polar": false, "nearest_neighbours_Å": {"Ag–Si": 2.53, "Sr–Ag": 3.4}, "neighbours": {"Sr": "6 Ag at 3.40 Å and 6 Si at 3.40 Å", "Ag": "3 Si at 2.53 Å and 6 Sr at 3.40 Å", "Si": "3 Ag at 2.53 Å and 6 Sr at 3.40 Å"}, "lowest_mixture_of_other_formulas": [{"formula": "Sr2AgSi3", "space_group": "Fmmm", "share_of_atoms": 0.667, "formation_energy_eV_per_atom": -0.532, "structure_is_by_analogy": true}, {"formula": "SrAg2", "space_group": "Imma", "share_of_atoms": 0.333, "formation_energy_eV_per_atom": -0.287, "structure_is_from": "the Materials Project"}], "energy_above_that_mixture_meV_per_atom": 97}, "notes_on_the_results": {"notes": ["DFT reaches this structure both by itself and after a learned potential has taken the relaxation's first steps. No distortion of lower symmetry was looked for, except any that an order of spins or orbitals brings, so the crystal may be unstable against one.", "Another structure of this formula, one built by analogy with a form of SrCuSi, in space group P6_3/mmc, lies 3 meV per atom below the crystal, which counts as a tie, and has nearly the same volume.", "No lower state came from starting with parallel or opposed spins."]}, "run_times": {"relaxation_and_ground_state": ["The learned potential PET-MAD, first guess at the structure, which DFT may not use (3 atoms): 13 s on 4 vCPUs (AMD EPYC).", "r²SCAN single point, 9 runs: from 8 s (3 atoms, 8×8×8 k-mesh, light settings) to 46 s (6 atoms, 256 k-points, spin-polarised, light settings) on 4 vCPUs (Intel Xeon), summing to 3.0 min.", "r²SCAN relaxation, 3 runs (3 atoms): from 13 s (252 k-points, 4 steps) to 20 s (9×9×9 k-mesh, 7 steps) on 4 vCPUs (Intel Xeon), summing to 50 s.", "r²SCAN relaxation (3 atoms, 15×15×15 k-mesh, 6 steps): 6 s on 16 vCPUs (AMD EPYC).", "r²SCAN single point with band energies (3 atoms, 9×9×9 k-mesh, bands at 236 k-points): 27 s on 4 vCPUs (Intel Xeon).", "Together these used 20 vCPU-minutes."]}}